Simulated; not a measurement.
{"material": "amorphous Zr₀.₇Si₀.₃O₂ on monolayer WSe₂", "family": "amorphous insulators on monolayer channels", "design": {"channel": "WSe2", "host": "Zr", "guest": "Si", "share": 0.3, "nitrogen": 0}, "what": "one periodic stack of amorphous Zr₀.₇Si₀.₃O₂ and monolayer WSe₂, with two interfaces", "formula": "W12Zr28H8O84Se24Si12", "method": "A stack is periodic, with one perfect trigonal prismatic sheet of 12 formula units between the two faces of a film of the insulator. The film was melted and quenched alone by the learned potential PET-MAD, with every mass set to 25 u, and four hydrogens on each face, which extra anions balance (two H₂O in an oxide). Restraints kept it within 21 Å, the anions apart, and each hydrogen on an anion near its face. That potential, with D3's dispersion, laid the sheet on the film and set the stack's height. Then r²SCAN+rVV10 relaxed its atoms for up to about eight steps at Γ, and r²SCAN at one other k-point lined up the sheet and the film's middle by the potentials at their atoms. The insulator's edges are medians over 6 cells of the glass alone, which PET-MAD quenched and r²SCAN relaxed. They are from PBE0 with 1/ε∞ of exact exchange, in one snapshot of PET-MAD's zero-point and 300 K vibrations. The sheet is cut from the 2H crystal, as r²SCAN+rVV10 relaxes that. Its edges are the free sheet's in HSE06, each moved as spin–orbit coupling moves r²SCAN's. The code is our DFT code, but for the crystal, the spin–orbit shifts and the glass's ε∞, which are VASP's.", "check_against_measurements": {"summary": "This method failed its check, against 20 barriers for holes by photoemission on MoS₂ and WS₂ of one or more layers. A change of insulator was 1.31 eV off (root mean square), where 0.5 was allowed and predicting no change gives 1.28. The values were 1.0 eV off, and the worst, one each of TiO₂ and ZnO, 2.5 eV. Three changes of channel on silica were 0.95 eV off, against 0.57. Six conduction edges by internal photoemission were from 0.4 eV too low to 1.4 eV too high. These figures are from before hydrogen was tethered to the anions in the melt. The channel's gap, which the barrier for electrons subtracts, is unchecked, as are the density, the permittivity and the bonds.", "properties": {}}, "caveats": ["The barriers rest on the dipoles of the film's faces, which the potential and the assumed amount of hydrogen set, and the standard errors leave that out. The potential feels no long-range field, and nothing keeps a film unpolarised. So a stack's barriers are for the film's middle, between faces whose own can differ by 2 eV. An insulator that is grown on a sheet may meet it quite differently, and its screening of the sheet's gap isn't included.", "A stack has a gap if r²SCAN gives it over 0.3 eV at its one k-point. The others are averaged in, and the mean is unsound if they are the majority.", "By our own rule, a cell is partly crystallised if its cations' strongest Bragg peak is over half a perfect crystal's. Glassy ones have 0.15 to 0.4 of it, and some lie between.", "The hybrid's gaps of these glasses can miss those of real films by about 2 eV either way. Silica's is 9.9 eV against a measured 8.9 (Afanas'ev and Stesmans, 2000).", "The quick quench leaves defects in some films, such as molecules of water, or silicon with under four anions."], "this_stack": {"electron_barrier_ev": 1.258, "hole_barrier_ev": 3.203, "r2scan_gap_at_one_k_point_ev": 2.283}, "mean_of_all_stacks": {"electron_barrier_ev": 1.121, "hole_barrier_ev": 3.341, "percent_with_a_gap": 100.0}, "partly_crystallised": false, "strongest_bragg_peak_of_the_cations": 0.173, "closest_pair_across_without_hydrogen": {"atoms": "Se–O", "angstrom": 2.99}, "hydrogens_on_no_anion": 0, "oxygens_with_two_or_more_hydrogens": 1, "silicons_with_under_four_anions": 0, "quench_ps": 14.4, "structure_from_learned_potential": {"lattice_angstrom": [[11.424, 0.0, 0.0], [-5.712, 9.894, 0.0], [0.0, 0.0, 24.842]], "sites_fractional": [["W", 0.1512, 0.6446, 0.0731], ["Se", 0.817, 0.3103, 0.0052], ["Se", 0.8146, 0.3079, 0.138], ["W", 0.3167, 0.9768, 0.0725], ["Se", 0.9842, 0.6442, 0.0064], ["Se", 0.9834, 0.6423, 0.1398], ["W", 0.1516, 0.1438, 0.0722], ["Se", 0.8179, 0.8095, 0.006], ["Se", 0.8164, 0.8102, 0.1399], ["W", 0.3192, 0.4766, 0.0724], ["Se", 0.9838, 0.143, 0.0054], ["Se", 0.9844, 0.1436, 0.1386], ["W", 0.4825, 0.8091, 0.0722], ["Se", 0.1518, 0.4773, 0.0065], ["Se", 0.1517, 0.4765, 0.1385], ["W", 0.4828, 0.3096, 0.072], ["Se", 0.1498, 0.9758, 0.0057], ["Se", 0.1513, 0.9782, 0.1398], ["W", 0.6501, 0.6429, 0.0727], ["Se", 0.3172, 0.31, 0.0049], ["Se", 0.3175, 0.3098, 0.1396], ["W", 0.8169, 0.9761, 0.0723], ["Se", 0.4845, 0.6435, 0.0054], ["Se", 0.4838, 0.6439, 0.1397], ["W", 0.649, 0.1427, 0.0716], ["Se", 0.3157, 0.8095, 0.0057], ["Se", 0.3177, 0.8108, 0.1397], ["W", 0.8163, 0.4762, 0.0725], ["Se", 0.4827, 0.1427, 0.0049], ["Se", 0.484, 0.1436, 0.139], ["W", 0.9842, 0.8108, 0.0734], ["Se", 0.6507, 0.4768, 0.0054], ["Se", 0.6492, 0.4751, 0.1391], ["W", 0.9829, 0.3094, 0.0721], ["Se", 0.6503, 0.976, 0.0054], ["Se", 0.649, 0.9762, 0.1384], ["Zr", 0.5094, 0.0702, 0.3448], ["O", 0.5627, 0.5946, 0.7409], ["O", 0.264, 0.029, 0.7459], ["O", 0.3078, 0.8784, 0.3617], ["O", 0.2688, 0.3708, 0.3668], ["O", 0.2605, 0.2146, 0.5634], ["O", 0.349, 0.1, 0.3129], ["O", 0.3147, 0.6284, 0.753], ["O", 0.4374, 0.6269, 0.304], ["O", 0.1994, 0.2024, 0.7775], ["O", 0.3195, 0.4563, 0.5912], ["O", 0.048, 0.5196, 0.7545], ["O", 0.5824, 0.8231, 0.5705], ["O", 0.7023, 0.6728, 0.5341], ["O", 0.1391, 0.0428, 0.3715], ["Zr", 0.7123, 0.0605, 0.7746], ["O", 0.7133, 0.116, 0.3533], ["O", 0.1712, 0.9036, 0.4737], ["Si", 0.3042, 0.8906, 0.6256], ["O", 0.7098, 0.8595, 0.3672], ["Zr", 0.9074, 0.5889, 0.7342], ["O", 0.1638, 0.5851, 0.3911], ["Zr", 0.8571, 0.3063, 0.5092], ["O", 0.6912, 0.8703, 0.4775], ["Si", 0.7465, 0.749, 0.3871], ["Zr", 0.035, 0.9944, 0.4467], ["Zr", 0.3279, 0.2232, 0.3777], ["O", 0.6328, 0.6389, 0.4306], ["O", 0.5419, 0.0737, 0.8002], ["Zr", 0.472, 0.5413, 0.3648], ["Zr", 0.0821, 0.3031, 0.4058], ["Zr", 0.6259, 0.9711, 0.6261], ["O", 0.0065, 0.4989, 0.8979], ["O", 0.9417, 0.103, 0.4232], ["O", 0.4722, 0.7408, 0.6594], ["Zr", 0.6366, 0.4865, 0.4766], ["O", 0.5943, 0.866, 0.8], ["O", 0.469, 0.0812, 0.5193], ["Si", 0.3216, 0.1919, 0.748], ["Si", 0.0924, 0.2526, 0.7696], ["O", 0.451, 0.3929, 0.4398], ["Zr", 0.7215, 0.0063, 0.4187], ["O", 0.0324, 0.7109, 0.3508], ["O", 0.4605, 0.9754, 0.6424], ["O", 0.46, 0.8978, 0.8842], ["O", 0.9925, 0.7696, 0.5789], ["Zr", 0.112, 0.0307, 0.5889], ["O", 0.6949, 0.9267, 0.7049], ["O", 0.0366, 0.7796, 0.755], ["Si", 0.1435, 0.8996, 0.7165], ["O", 0.5984, 0.5338, 0.6383], ["O", 0.7397, 0.4651, 0.41], ["O", 0.8288, 0.0971, 0.6369], ["O", 0.6394, 0.2563, 0.303], ["O", 0.3471, 0.2582, 0.6882], ["O", 0.1976, 0.2112, 0.4514], ["Zr", 0.8358, 0.2607, 0.2991], ["O", 0.0414, 0.5354, 0.5638], ["Si", 0.9658, 0.2209, 0.6107], ["O", 0.6901, 0.3426, 0.5213], ["Si", 0.5833, 0.201, 0.5566], ["Zr", 0.9577, 0.4058, 0.829], ["Zr", 0.1733, 0.9173, 0.3246], ["O", 0.8038, 0.688, 0.6942], ["Zr", 0.1064, 0.7339, 0.5265], ["O", 0.1957, 0.6518, 0.2757], ["O", 0.2189, 0.4641, 0.4683], ["O", 0.5195, 0.9586, 0.415], ["O", 0.9549, 0.6169, 0.4788], ["O", 0.884, 0.4588, 0.3308], ["Zr", 0.9631, 0.5534, 0.4049], ["O", 0.7903, 0.2264, 0.8255], ["O", 0.7955, 0.5591, 0.257], ["Si", 0.2697, 0.6138, 0.4415], ["O", 0.085, 0.825, 0.2567], ["O", 0.8225, 0.4645, 0.8], ["O", 0.9574, 0.4297, 0.2395], ["Zr", 0.5122, 0.7368, 0.739], ["Zr", 0.4206, 0.341, 0.6165], ["O", 0.2785, 0.766, 0.5846], ["Zr", 0.6915, 0.4469, 0.3278], ["O", 0.4035, 0.6615, 0.405], ["O", 0.6945, 0.6348, 0.3382], ["Si", 0.6127, 0.7491, 0.5176], ["O", 0.0065, 0.992, 0.5249], ["O", 0.6829, 0.1476, 0.5788], ["O", 0.0611, 0.9539, 0.6785], ["O", 0.4534, 0.6283, 0.5147], ["O", 0.6841, 0.4444, 0.7206], ["Zr", 0.01, 0.6257, 0.2742], ["O", 0.7975, 0.1277, 0.24], ["O", 0.488, 0.9087, 0.2939], ["Zr", 0.3772, 0.6509, 0.5918], ["Zr", 0.8084, 0.6995, 0.6054], ["O", 0.2723, 0.7331, 0.4785], ["O", 0.2482, 0.9699, 0.5904], ["O", 0.9407, 0.121, 0.7523], ["Si", 0.1779, 0.5234, 0.7233], ["O", 0.4605, 0.2629, 0.7817], ["O", 0.9989, 0.2855, 0.3357], ["O", 0.8331, 0.8742, 0.618], ["O", 0.4312, 0.1344, 0.4118], ["O", 0.9375, 0.5576, 0.6569], ["O", 0.8951, 0.8162, 0.4132], ["O", 0.9607, 0.3825, 0.4397], ["O", 0.5188, 0.2429, 0.605], ["O", 0.9768, 0.2452, 0.5474], ["O", 0.1795, 0.5688, 0.6595], ["O", 0.4908, 0.3788, 0.3356], ["O", 0.211, 0.8323, 0.6791], ["Si", 0.6483, 0.5572, 0.7009], ["O", 0.7441, 0.1487, 0.4731], ["Zr", 0.3742, 0.9664, 0.458], ["O", 0.0729, 0.3207, 0.8227], ["Zr", 0.9012, 0.9953, 0.6837], ["O", 0.0563, 0.1569, 0.6354], ["Zr", 0.6434, 0.2815, 0.7749], ["Si", 0.0312, 0.5072, 0.6274], ["O", 0.5001, 0.4141, 0.5373], ["O", 0.9692, 0.3483, 0.6397], ["O", 0.6949, 0.1845, 0.723], ["O", 0.1508, 0.3697, 0.7232], ["Zr", 0.3186, 0.3713, 0.5059], ["Zr", 0.3383, 0.7181, 0.3287], ["H", 0.0354, 0.4269, 0.2265], ["H", 0.7723, 0.627, 0.2482], ["H", 0.5706, 0.9184, 0.2792], ["H", 0.8569, 0.0966, 0.2279], ["H", 0.0758, 0.5116, 0.9232], ["H", 0.5023, 0.8675, 0.8575], ["H", 0.5202, 0.9258, 0.9147], ["H", 0.4976, 0.0281, 0.8336]]}, "structure_after_r2scan": {"lattice_angstrom": [[11.424, 0.0, 0.0], [-5.712, 9.894, 0.0], [0.0, 0.0, 24.842]], "sites_fractional": [["W", 0.1419, 0.6278, 0.0731], ["Se", 0.8072, 0.2934, 0.0047], ["Se", 0.8046, 0.2907, 0.139], ["W", 0.3077, 0.9596, 0.0725], ["Se", 0.9745, 0.6283, 0.0065], ["Se", 0.9751, 0.6271, 0.1402], ["W", 0.1421, 0.1273, 0.072], ["Se", 0.8087, 0.793, 0.0057], ["Se", 0.8076, 0.7934, 0.1405], ["W", 0.3107, 0.4596, 0.0724], ["Se", 0.9739, 0.1261, 0.0051], ["Se", 0.9754, 0.1266, 0.1393], ["W", 0.4731, 0.7917, 0.0723], ["Se", 0.1425, 0.4598, 0.0066], ["Se", 0.143, 0.459, 0.1386], ["W", 0.4742, 0.2924, 0.0722], ["Se", 0.1408, 0.9594, 0.0052], ["Se", 0.1429, 0.9625, 0.14], ["W", 0.6414, 0.6267, 0.0728], ["Se", 0.3087, 0.2932, 0.0047], ["Se", 0.3086, 0.2926, 0.1398], ["W", 0.8078, 0.9593, 0.0725], ["Se", 0.4755, 0.6264, 0.005], ["Se", 0.4749, 0.6266, 0.1402], ["W", 0.6403, 0.126, 0.0718], ["Se", 0.3064, 0.7923, 0.0053], ["Se", 0.3086, 0.794, 0.1403], ["W", 0.8077, 0.4593, 0.0728], ["Se", 0.4735, 0.1257, 0.0048], ["Se", 0.4746, 0.1261, 0.1397], ["W", 0.9753, 0.7948, 0.0735], ["Se", 0.6417, 0.4601, 0.0054], ["Se", 0.64, 0.4585, 0.1397], ["W", 0.9724, 0.2919, 0.0723], ["Se", 0.6407, 0.9586, 0.0052], ["Se", 0.6395, 0.9587, 0.1391], ["Zr", 0.5145, 0.0752, 0.345], ["O", 0.5666, 0.6021, 0.7401], ["O", 0.2676, 0.0353, 0.7476], ["O", 0.3123, 0.8843, 0.3637], ["O", 0.2721, 0.3739, 0.3662], ["O", 0.2612, 0.2205, 0.5638], ["O", 0.3533, 0.1045, 0.3134], ["O", 0.3158, 0.6302, 0.753], ["O", 0.4407, 0.6317, 0.305], ["O", 0.2031, 0.2098, 0.778], ["O", 0.3252, 0.4651, 0.5915], ["O", 0.0489, 0.5239, 0.7538], ["O", 0.5909, 0.8283, 0.5721], ["O", 0.709, 0.6781, 0.5351], ["O", 0.1429, 0.0445, 0.3712], ["Zr", 0.7158, 0.0671, 0.7736], ["O", 0.7171, 0.1232, 0.3548], ["O", 0.1748, 0.9041, 0.4744], ["Si", 0.3065, 0.8989, 0.6278], ["O", 0.7144, 0.8646, 0.3681], ["Zr", 0.9109, 0.5959, 0.7341], ["O", 0.1681, 0.5909, 0.3917], ["Zr", 0.8631, 0.3157, 0.5083], ["O", 0.6999, 0.8775, 0.4785], ["Si", 0.75, 0.753, 0.3879], ["Zr", 0.0378, 0.9989, 0.446], ["Zr", 0.332, 0.2261, 0.3769], ["O", 0.6367, 0.6443, 0.4319], ["O", 0.5434, 0.0784, 0.7967], ["Zr", 0.4754, 0.5452, 0.365], ["Zr", 0.0853, 0.3069, 0.4043], ["Zr", 0.6265, 0.9779, 0.6263], ["O", 0.0099, 0.5036, 0.8986], ["O", 0.9461, 0.1073, 0.422], ["O", 0.4714, 0.7464, 0.6589], ["Zr", 0.6394, 0.4899, 0.4765], ["O", 0.5959, 0.8731, 0.7982], ["O", 0.4711, 0.0867, 0.5194], ["Si", 0.3252, 0.1984, 0.7487], ["Si", 0.0945, 0.2577, 0.769], ["O", 0.4545, 0.397, 0.4392], ["Zr", 0.7258, 0.0121, 0.4192], ["O", 0.0369, 0.7154, 0.3506], ["O", 0.4625, 0.9816, 0.6459], ["O", 0.4448, 0.8979, 0.8789], ["O", 0.0046, 0.7803, 0.5785], ["Zr", 0.1108, 0.0328, 0.5898], ["O", 0.6977, 0.9306, 0.7039], ["O", 0.0377, 0.7853, 0.7565], ["Si", 0.1459, 0.906, 0.7183], ["O", 0.6027, 0.5394, 0.6376], ["O", 0.7419, 0.4695, 0.4094], ["O", 0.83, 0.0993, 0.6365], ["O", 0.644, 0.2608, 0.3027], ["O", 0.3505, 0.2642, 0.6887], ["O", 0.2019, 0.2136, 0.4504], ["Zr", 0.8381, 0.263, 0.2974], ["O", 0.0462, 0.5387, 0.5638], ["Si", 0.9669, 0.2259, 0.6111], ["O", 0.6932, 0.347, 0.5212], ["Si", 0.5856, 0.2063, 0.5567], ["Zr", 0.9599, 0.4127, 0.8299], ["Zr", 0.1769, 0.92, 0.3239], ["O", 0.8076, 0.6966, 0.6935], ["Zr", 0.1094, 0.7351, 0.525], ["O", 0.1983, 0.6556, 0.2774], ["O", 0.2217, 0.4662, 0.4684], ["O", 0.5237, 0.9615, 0.4156], ["O", 0.9548, 0.6138, 0.4794], ["O", 0.8872, 0.4632, 0.3304], ["Zr", 0.965, 0.5568, 0.4037], ["O", 0.7899, 0.2332, 0.8243], ["O", 0.7985, 0.5665, 0.2575], ["Si", 0.2733, 0.6162, 0.442], ["O", 0.0866, 0.8265, 0.2565], ["O", 0.8271, 0.4726, 0.7998], ["O", 0.9541, 0.4299, 0.2394], ["Zr", 0.5127, 0.7418, 0.7382], ["Zr", 0.4225, 0.3464, 0.6165], ["O", 0.2814, 0.7767, 0.5855], ["Zr", 0.6938, 0.4509, 0.3268], ["O", 0.4075, 0.6654, 0.4056], ["O", 0.6958, 0.6382, 0.3391], ["Si", 0.6206, 0.7554, 0.5185], ["O", 0.0127, 0.9989, 0.5237], ["O", 0.6825, 0.1504, 0.5795], ["O", 0.0648, 0.9616, 0.6806], ["O", 0.4604, 0.6368, 0.5147], ["O", 0.6899, 0.4534, 0.7203], ["Zr", 0.0126, 0.6285, 0.2731], ["O", 0.7987, 0.1206, 0.2431], ["O", 0.4897, 0.9139, 0.294], ["Zr", 0.3804, 0.6583, 0.5902], ["Zr", 0.819, 0.705, 0.6053], ["O", 0.2766, 0.7339, 0.4802], ["O", 0.2574, 0.9885, 0.596], ["O", 0.9434, 0.1257, 0.752], ["Si", 0.1786, 0.5271, 0.723], ["O", 0.4652, 0.2709, 0.7817], ["O", 0.0013, 0.2902, 0.3352], ["O", 0.8535, 0.8847, 0.6156], ["O", 0.4366, 0.1396, 0.412], ["O", 0.9384, 0.5653, 0.6554], ["O", 0.8992, 0.818, 0.4132], ["O", 0.9648, 0.3868, 0.4384], ["O", 0.5237, 0.2511, 0.6052], ["O", 0.9786, 0.2517, 0.5479], ["O", 0.179, 0.5729, 0.6595], ["O", 0.4938, 0.3827, 0.3353], ["O", 0.2109, 0.836, 0.6808], ["Si", 0.6522, 0.5647, 0.7], ["O", 0.7494, 0.155, 0.4738], ["Zr", 0.378, 0.9709, 0.4574], ["O", 0.0732, 0.3269, 0.8215], ["Zr", 0.9025, 0.9987, 0.6837], ["O", 0.0581, 0.1625, 0.6358], ["Zr", 0.6479, 0.2881, 0.7746], ["Si", 0.0314, 0.5112, 0.6274], ["O", 0.5022, 0.4179, 0.5369], ["O", 0.9663, 0.3517, 0.6403], ["O", 0.7008, 0.1932, 0.7219], ["O", 0.1511, 0.3732, 0.722], ["Zr", 0.3205, 0.3716, 0.5052], ["Zr", 0.3419, 0.7231, 0.3295], ["H", 0.0211, 0.4226, 0.2183], ["H", 0.7773, 0.6366, 0.2495], ["H", 0.5699, 0.9249, 0.2761], ["H", 0.8384, 0.0653, 0.2361], ["H", 0.081, 0.5208, 0.9238], ["H", 0.4939, 0.8669, 0.8562], ["H", 0.4926, 0.9216, 0.9127], ["H", 0.4951, 0.0303, 0.8293]]}, "definitions": "The barrier for holes is the channel's valence edge less the insulator's, and that for electrons is the insulator's conduction edge less the channel's. By our own rule, the glass's valence edge passes over one filled level for every 20 anions, which in oxides usually puts it 0.2 to 0.7 eV under the highest, and with nitrogen can put it further. Its conduction edge passes over up to as many empty levels that are spread over fewer than ten atoms.", "run_times": ["r²SCAN and HSE06 on the channel in our DFT code, 2 runs (3 to 12 atoms): 24 to 45 s each on 16 vCPUs (AMD EPYC, Intel Xeon).", "melt, quench and vibrations of the glass with PET-MAD, 6 runs (102 atoms): 1,764 to 1,959 s each on 4 vCPUs (AMD EPYC).", "r²SCAN relaxation of the glass in our DFT code, 6 runs (102 atoms): 129 to 312 s each on 16 vCPUs (AMD EPYC, Intel Xeon).", "levels of the glass in our DFT code, once with HSE06 and twice with dielectric-dependent PBE0, 6 runs (102 atoms): 191 to 314 s each on 16 vCPUs (AMD EPYC, Intel Xeon).", "melt and quench of the film with PET-MAD, 16 runs (132 atoms): 923 to 4,598 s each on 4 vCPUs (AMD EPYC, Intel Xeon).", "relaxation of the sheet on the film with PET-MAD and D3, 16 runs (168 atoms): 529 to 908 s each on 4 vCPUs (AMD EPYC).", "r²SCAN+rVV10 relaxation of the stack in our DFT code, 16 runs (168 atoms): 75 to 250 s each on 16 vCPUs (AMD EPYC, Intel Xeon)."]}